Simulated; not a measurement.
{"property": "adsorption energy", "adsorbate": "CHF3", "adsorbate_name": "trifluoromethane", "adsorbate_formula": "CHF3", "surface": "Ru(0001), with a quarter layer of O in hcp hollows (2×2)", "series": ["Adsorption of the fluoromethanes on Ru(0001), with a quarter layer of O in hcp hollows (2×2), changing the number of F", "Adsorption of compounds of C on Ru(0001), with a quarter layer of O in hcp hollows (2×2), changing the ligands", "Adsorption of CHF3 on metals with adsorbed O, changing the metal, with its usual cover of O", "Adsorption of CHF3 on the metals, nitrides and oxides that meet in selective deposition, changing the surface", "Adsorption of CHF3 on Ru(0001), changing how the surface is ended"], "definition": "The energy of the slab with one adsorbate, less those of the relaxed clean slab and the free adsorbate, so that a negative one means binding. It has no zero-point, thermal or spin–orbit term.", "method": "Plane-wave PAW DFT, with a dipole correction and Gaussian smearing of 0.2 eV, extrapolated to none. r²SCAN+rVV10 relaxed the slabs at a cutoff of 570 eV with a shifted 2×2 mesh, and their energies are single points with a shifted 3×3 mesh. rev-vdW-DF2 and vdW-DF2 each relaxed the lowest structure and its references again, with no search of its own (so a looser form may be lower in it) and with the slab scaled to its own lattice, at 510 eV (570 for vdW-DF2). The free adsorbate is in a box, at Γ with 0.01 eV of smearing. The DFT code's cutoffs are the middle of a smooth edge, and its single points have its search for lower electronic states. The slab's runs have no spin.", "slab": "The slab was cut from the bulk crystal, with 4 atomic layers. The lowest 2 are held at the bulk's places. Its cell has 64 Ru and 4 O, and one adsorbate on one side, which is 0.99 per nm².", "search": "The learned potential PET-MAD with D3 and another learned potential proposed poses from 208 starts and 48 further moves. DFT took a few steps in 10 trials, and went on to relax 4. The search was for the whole molecule, and didn't look for its reactions, whose products may lie much lower. Starts were put in contact, so a barrier may lie between the gas and a structure here.", "known_errors": "This sort of face wasn't checked against measurements. On others r²SCAN+rVV10 mostly bound small adsorbates too strongly, with mean errors of 23% for atoms, radicals and CO on bare metals, 31% for other molecules there and 41% on bare conducting compounds. Against the RPA on its own structures, on Cu, Ru, Mo and TiN, r²SCAN+rVV10 bound molecules more strongly by 0.42 eV on average (44%, in 38 cases), and atoms and radicals by 0.45 eV (12%, in 17). rev-vdW-DF2 did so by 21% and 13%. In 70 random cases, two searches that were at least as thorough as this one differed by over 0.05 eV in five (by up to 1.2 eV, or about 50%), and in a sixth only one of them found a minimum with the molecule whole. So a lower structure is missed in a few per cent or more. In 25 cases, 1.3 to 2 times the area moved the energy by 0.02 eV on average (1%), and 0.19 at most. On ten metallic faces two more held layers moved CO's and O's energies by 0.06 eV on average (2%), and by 0.13 at most.", "adsorption_energy_eV": {"r²SCAN+rVV10": -0.43, "rev-vdW-DF2": -0.27, "vdW-DF2": -0.29}, "agreement": "The 3 functionals agree on the sign. They span 0.16 eV, or 37% of r²SCAN+rVV10's value.", "in_r²SCAN+rVV10": {"geometry": {"about": "A bond here is a distance within 0.4 Å of the sum of two covalent radii, or 0.3 Å with H, and a partial one within about 0.7 Å.", "binding": "Its F is near enough to the surface's Ru for a long or partial bond.", "bonds_to_the_surface": {"adsorbate F (which had bonds to 1 C) to surface Ru": {"ang": [2.5], "bond_index_ICOBI": [0.07]}}, "height_of_its_lowest_F_over_the_outermost_O_ang": 1.29, "its_most_changed_bonds_free_and_adsorbed_ang": {"C–F": [[1.339, 1.376], [1.338, 1.326], [1.338, 1.33]], "C–H": [[1.091, 1.09]]}, "largest_move_in_the_slab_but_for_H_ang": {"Ru": 0.02}, "shortest_distance_to_its_periodic_images_ang": 8.96}, "parts_of_the_energy_eV": {"straining_the_slab": 0.01, "straining_the_adsorbate": 0.03, "joining_the_two_in_those_shapes": -0.47}, "rVV10's_term_within_the_whole_eV": -0.23, "bader_charges_e": {"net_on_the_adsorbate's_atoms": -0.02, "at_its_closest_bonds_before_and_after": {"adsorbate F (which had bonds to 1 C)": [-0.67, -0.68], "surface Ru": [-0.01, 0.07]}}, "dipole_of_the_free_adsorbate_debye": 1.56, "work_function_clean_and_covered_eV": [5.29, 5.11], "d_band_centre_of_the_clean_site_from_the_fermi_level_eV": {"Ru": -1.64}, "vibrations": {"about": "Harmonic and unscaled. The slab is fixed. Modes against the surface are rough, and those under 100 cm⁻¹ aren't listed.", "free_per_cm": [3102, 1376, 1375, 1133, 1128, 1125, 696, 503, 503], "adsorbed_per_cm": [3128, 1372, 1364, 1161, 1140, 991, 686, 506, 494, 105], "change_of_zero_point_energy_on_adsorption_eV": 0.01}, "structure": {"about": "In Å, from the slab's nearest atom, with z along the outward normal.", "cell_ang": [[10.788, 0.0, 0.0], [-5.394, 9.343, 0.0], [0.0, 0.0, 24.0]], "adsorbate": ["C -0.24 -2.27 2.18", "H 0.30 -1.37 1.88", "F -1.55 -2.07 2.18", "F 0.14 -2.72 3.37", "F 0.02 -3.28 1.27"], "nearest_atoms_of_the_slab": ["O 0.00 0.00 0.00", "Ru -0.01 -3.10 -1.22", "O 2.69 -4.66 -0.02", "Ru 1.43 -0.81 -1.15", "O -2.69 -4.66 -0.02", "Ru 1.27 -5.49 -1.15", "Ru -1.27 -5.50 -1.15", "Ru -1.43 -0.80 -1.15", "Ru 2.70 -3.01 -1.15", "Ru -2.71 -3.02 -1.15"]}}, "as_the_other_functionals_relaxed_it": {"rev-vdW-DF2": {"lattice_longer_by_percent": 0.5, "distance_from_its_F_to_Ru_ang": 2.67}, "vdW-DF2": {"lattice_longer_by_percent": 3.6, "binding": "No atom of it is within bonding distance of the surface, and it has no ordinary hydrogen bond.", "distance_from_its_F_to_Ru_ang": 2.87}}, "orbital_levels_from_the_vacuum_eV": {"about": "An empty level within 1.2 eV of the vacuum is left out.", "r²SCAN+rVV10": {"free_adsorbate": {"highest_filled": -9.95}}}, "runs_below": "They are those on the slab with its adsorbate, and any that ran out of memory. The references' had like inputs, and are left out with their warnings. The first steps were stopped after six on purpose, which the DFT code can call a failure.", "run_times": ["relaxations with a learned potential, and not DFT (73 atoms): 11 s on one shared H100.", "search for poses with the learned potential PET-MAD-S 1.6.0 and D3 (73 atoms): 881 s on 16 vCPUs (AMD EPYC).", "r²SCAN+rVV10 first steps from several poses in the DFT code, 3 runs (73 atoms): 435 to 734 s each on 8 vCPUs (AMD EPYC, Intel Xeon).", "r²SCAN+rVV10 relaxation, 4 runs (73 atoms): 56 to 510 s each on 8 vCPUs (AMD EPYC, Intel Xeon).", "r²SCAN+rVV10 forces at displaced structures, for vibrations, in the DFT code, 2 runs (73 atoms): 1,417 to 1,674 s each on 8 vCPUs (AMD EPYC).", "r²SCAN+rVV10 single point, 3 runs (73 atoms): 318 to 543 s each on 8 vCPUs (AMD EPYC).", "rev-vdW-DF2 relaxation (73 atoms): 429 s on 8 vCPUs (Intel Xeon).", "rev-vdW-DF2 single point (73 atoms): 108 s on 8 vCPUs (AMD EPYC).", "vdW-DF2 relaxation (73 atoms): 282 s on 8 vCPUs (AMD EPYC).", "vdW-DF2 single point (73 atoms): 89 s on 8 vCPUs (AMD EPYC)."]}